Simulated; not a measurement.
{"formula": "Cs4Co3F10", "space_group": "P-1", "property": "orbital make-up of the electronic states", "method": {"name": "r²SCAN+U (U = 2.3 eV on Co), with Löwdin's projections of the states", "program": "our DFT code", "known_error": "In our tests on eleven compounds of Cr to Ni, VASP's U, which acts on other orbitals than our DFT code's, gave the d states 1 to 9 points more of the valence edge, in one made the lowest empty state another band's, and moved the d states' centre up by up to 0.4 eV and the anion's p down by up to 0.6 in the five where those were compared, while another choice of orbitals often changes a share by 10 to 60% of itself."}, "notes": ["Our DFT code projects the states on free atoms' orbitals, made orthogonal by Löwdin's method, and our own script averages over energy, so counts and shares are approximate.", "A shell's centre is the mean energy of the middle 80% of its filled states, over all its element's atoms, and its marks are the means around their 10% and 90% points. Its count includes its share of the bonds, so a formally empty shell has one too.", "What a shell has below the lowest energy that is counted, as in the 2s bands of N, O and F, is left out, so its count can be short.", "Energies are from the valence-band top, and states are counted down to −12 eV, or −17 for Cs 5p. A shell may have gaps between its marks, so its centre is a mean and needn't be a level. Weight in a distant band can pull a mark far out, and the centre too.", "The U lowers the filled states of the shell that it acts on and raises the empty ones, so these figures depend on its size.", "The shares of the highest filled and the lowest empty state are means over any states that are degenerate with them. Those within 0.3 eV can differ, since a flatter band nearby can outweigh that state.", "The rest of the states lies in shells that aren't named, such as most elements' outer s, or in no orbital, as between the atoms. Most metals' empty p shells aren't projected on, so their neighbours' counts and shares take in part of that weight.", "The empty d shell of Cs isn't projected on, so the other atoms' shares take in part of that weight.", "These states are calculated without spin–orbit coupling, which would split Cs 5p.", "The remaining notes are on the crystal's structure and ground state.", "The crystal's structure is within 0.1 Å of space group Cmce.", "In our tests on five chlorides and bromides, the gap in r²SCAN with a U was up to 1.5 eV too narrow. We have tested no fluoride, whose gap may be several eV too narrow.", "r²SCAN+U can choose the wrong magnetic order, or give one to a crystal that really has none.", "With a U, an order of the d orbitals can distort a crystal far more than it really does."], "caution": "The crystal's structure or ground state is in some doubt; see the notes after the results.", "structure": {"cell": {"a": 6.204, "b": 7.9, "c": 13.872, "alpha": 90.07, "beta": 90.06, "gamma": 113.01}, "sites": [["Cs", "2i", 0.0432, 0.0869, 0.3614], ["Cs", "2i", 0.2417, 0.4882, 0.1096], ["Cs", "2i", 0.2551, 0.5107, 0.6094], ["Cs", "2i", 0.4567, 0.9122, 0.8602], ["Co", "1a", 0, 0, 0], ["Co", "1f", 0.5, 0, 0.5], ["Co", "2i", 0.1226, 0.2406, 0.8459], ["Co", "2i", 0.3786, 0.7579, 0.3451], ["F", "2i", 0.0221, 0.0492, 0.1456], ["F", "2i", 0.115, 0.8001, 0.0377], ["F", "2i", 0.1334, 0.7702, 0.2507], ["F", "2i", 0.1848, 0.8019, 0.4625], ["F", "2i", 0.2449, 0.4902, 0.3549], ["F", "2i", 0.2525, 0.5092, 0.8542], ["F", "2i", 0.3148, 0.1982, 0.9622], ["F", "2i", 0.3622, 0.2311, 0.7479], ["F", "2i", 0.3838, 0.1988, 0.5373], ["F", "2i", 0.4759, 0.9515, 0.6459]], "relaxed_in": "r²SCAN+U (U = 2.3 eV on Co)", "starting_structure": "a measured one from the Crystallography Open Database"}, "values": {"filled_shells": {"Cs 5p": {"electrons_per_atom": 6.0, "centre_eV": -6.82, "lower_mark_eV": -7.2, "upper_mark_eV": -5.4}, "Co 3d": {"electrons_per_atom": 7.2, "centre_eV": -2.34, "lower_mark_eV": -5.3, "upper_mark_eV": -0.2}, "F 2p": {"electrons_per_atom": 5.8, "centre_eV": -3.52, "lower_mark_eV": -5.4, "upper_mark_eV": -1.9}}, "shares_within_0.3_eV_of_the_valence_band_top_percent": {"Co 3d": 84, "F 2p": 15, "the rest": 1}, "shares_within_0.3_eV_of_the_conduction_band_bottom_percent": {"Co 3d": 96, "F 2p": 3, "the rest": 1}, "shares_of_the_highest_filled_state_percent": {"Co 3d": 88, "F 2p": 12}, "shares_of_the_lowest_empty_state_percent": {"Co 3d": 96, "F 2p": 3, "the rest": 1}}, "ground_state": {"method": "r²SCAN+U", "program": "our DFT code", "energy_above_hull_meV_per_atom": 0, "magnetic_order": "ferrimagnetic"}, "notes_on_the_results": {"notes": ["The highest energy at which Cs 5p holds most of the states is −6.41 eV, and the next band begins 0.55 eV above that.", "The remaining notes are on the crystal's structure and ground state.", "The crystal's relaxation began in space group Cmce with 34 atoms in the primitive cell, and didn't keep that symmetry.", "Its opposed Co moments are equal, as in an antiferromagnet, and it counts as ferrimagnetic only because no symmetry relates their sites.", "The electrons with a U may settle in several states, and this is the lowest that a search found in this cell."]}, "run_times": {"this_property": ["Our DFT code, r²SCAN+U single point with density of states (34 atoms, 60 k-points, 320-point k-mesh for the density of states, spin-polarised): 6.9 min on 16 vCPUs (AMD EPYC)."]}}